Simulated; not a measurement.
{"series": "Responses to fields and strains: GaN with n Ca on cation sites and n Hf on cation sites, in a cell of 48 formula units, stress-free", "what_changes": "the number n", "about": "These values are gathered from the members' own records, and the series may have further members that aren't given here. A pair of members is compared in the methods that have both. The methods disagree on it if two put it in opposite orders, each by more than any stated margin, and it's otherwise too close to tell if one is within that margin. Signs are counted likewise. A percentage is null where the mean size is within the margin. Agreement between methods doesn't show that they're right.", "quantities": [{"quantity": "the wurtzite phase's static permittivity along c", "methods_and_checks": ["DFT, for one domain at 0 K, from structures that the learned potential PET-MAD proposed. Each functional has its own relaxations. Against measurements, the static permittivity of stress-free cells in r²SCAN+rVV10 had errors of +0 to +1% (2 values) in GaN."], "members": [{"member": "n = 0 (Ga48N48)", "r²SCAN+rVV10": 10.54, "r²SCAN": 10.63, "PBEsol": 11.19, "LDA": 10.7, "HSE06": 10.28}, {"member": "n = 2 (Ga44Ca2Hf2N48)", "r²SCAN+rVV10": 11.22, "r²SCAN": 11.31, "PBEsol": 11.9, "LDA": 11.43, "HSE06": 10.96}, {"member": "n = 4 (Ga40Ca4Hf4N48)", "r²SCAN+rVV10": 12.24, "r²SCAN": 12.35, "PBEsol": 13.05, "LDA": 12.56, "HSE06": 11.97}, {"member": "n = 6 (Ga36Ca6Hf6N48)", "r²SCAN+rVV10": 12.58, "r²SCAN": 12.68, "PBEsol": 13.4, "LDA": 12.97, "HSE06": 12.35}, {"member": "n = 8 (Ga32Ca8Hf8N48)", "r²SCAN+rVV10": 13.45, "r²SCAN": 13.72, "PBEsol": 14.26, "LDA": 13.7, "HSE06": 13.61}, {"member": "n = 12 (Ga24Ca12Hf12N48)", "r²SCAN+rVV10": 13.76, "r²SCAN": 13.68, "PBEsol": 14.46, "LDA": 14.26, "HSE06": 13.39}], "agreement": {"margin": 0.05, "all methods": {"on_each_member's_sign": {"agree": 6, "disagree": 0}, "on_each_pair's_order": {"agree": 14, "disagree": 1}}, "r²SCAN against r²SCAN+rVV10": {"on_each_member's_sign": {"agree": 6, "disagree": 0}, "on_each_pair's_order": {"agree": 14, "disagree": 0, "too_close_to_tell": 1}, "mean_difference": 0.0967, "mean_absolute_difference_as_percent_of_the_mean_size": 1.0, "mean_absolute_difference_in_changes_between_members_as_percent_of_their_mean_size": 7.9}, "PBEsol against r²SCAN+rVV10": {"on_each_member's_sign": {"agree": 6, "disagree": 0}, "on_each_pair's_order": {"agree": 15, "disagree": 0}, "mean_difference": 0.745, "mean_absolute_difference_as_percent_of_the_mean_size": 6.1, "mean_absolute_difference_in_changes_between_members_as_percent_of_their_mean_size": 5.8}, "LDA against r²SCAN+rVV10": {"on_each_member's_sign": {"agree": 6, "disagree": 0}, "on_each_pair's_order": {"agree": 15, "disagree": 0}, "mean_difference": 0.305, "mean_absolute_difference_as_percent_of_the_mean_size": 2.5, "mean_absolute_difference_in_changes_between_members_as_percent_of_their_mean_size": 10.0}, "HSE06 against r²SCAN+rVV10": {"on_each_member's_sign": {"agree": 6, "disagree": 0}, "on_each_pair's_order": {"agree": 14, "disagree": 1}, "mean_difference": -0.205, "mean_absolute_difference_as_percent_of_the_mean_size": 2.1, "mean_absolute_difference_in_changes_between_members_as_percent_of_their_mean_size": 12.0}}}, {"quantity": "the wurtzite phase's e33, in C/m²", "methods_and_checks": ["DFT, for one domain at 0 K, from structures that the learned potential PET-MAD proposed. Each functional has its own relaxations. This quantity wasn't checked against measurements in GaN."], "members": [{"member": "n = 0 (Ga48N48)", "r²SCAN+rVV10": 0.79, "r²SCAN": 0.73, "PBEsol": 0.75, "LDA": 0.81, "HSE06": 0.77}, {"member": "n = 2 (Ga44Ca2Hf2N48)", "r²SCAN+rVV10": 0.99, "r²SCAN": 0.93, "PBEsol": 0.95, "LDA": 1.02, "HSE06": 0.97}, {"member": "n = 4 (Ga40Ca4Hf4N48)", "r²SCAN+rVV10": 1.13, "r²SCAN": 1.06, "PBEsol": 1.1, "LDA": 1.17, "HSE06": 1.09}, {"member": "n = 6 (Ga36Ca6Hf6N48)", "r²SCAN+rVV10": 1.37, "r²SCAN": 1.27, "PBEsol": 1.33, "LDA": 1.43, "HSE06": 1.31}, {"member": "n = 8 (Ga32Ca8Hf8N48)", "r²SCAN+rVV10": 1.42, "r²SCAN": 1.29, "PBEsol": 1.39, "LDA": 1.51, "HSE06": 1.28}, {"member": "n = 12 (Ga24Ca12Hf12N48)", "r²SCAN+rVV10": 1.99, "r²SCAN": 1.82, "PBEsol": 1.91, "LDA": 2.1, "HSE06": 1.86}], "agreement": {"margin": 0.015, "all methods": {"on_each_member's_sign": {"agree": 6, "disagree": 0}, "on_each_pair's_order": {"agree": 14, "disagree": 1}}, "r²SCAN against r²SCAN+rVV10": {"on_each_member's_sign": {"agree": 6, "disagree": 0}, "on_each_pair's_order": {"agree": 15, "disagree": 0}, "mean_difference": -0.0983, "mean_absolute_difference_as_percent_of_the_mean_size": 7.7, "mean_absolute_difference_in_changes_between_members_as_percent_of_their_mean_size": 10.5}, "PBEsol against r²SCAN+rVV10": {"on_each_member's_sign": {"agree": 6, "disagree": 0}, "on_each_pair's_order": {"agree": 15, "disagree": 0}, "mean_difference": -0.0433, "mean_absolute_difference_as_percent_of_the_mean_size": 3.4, "mean_absolute_difference_in_changes_between_members_as_percent_of_their_mean_size": 3.7}, "LDA against r²SCAN+rVV10": {"on_each_member's_sign": {"agree": 6, "disagree": 0}, "on_each_pair's_order": {"agree": 15, "disagree": 0}, "mean_difference": 0.0583, "mean_absolute_difference_as_percent_of_the_mean_size": 4.6, "mean_absolute_difference_in_changes_between_members_as_percent_of_their_mean_size": 8.6}, "HSE06 against r²SCAN+rVV10": {"on_each_member's_sign": {"agree": 6, "disagree": 0}, "on_each_pair's_order": {"agree": 14, "disagree": 1}, "mean_difference": -0.0683, "mean_absolute_difference_as_percent_of_the_mean_size": 5.3, "mean_absolute_difference_in_changes_between_members_as_percent_of_their_mean_size": 12.6}}}, {"quantity": "the wurtzite phase's d33 with its plane clamped, in pm/V", "methods_and_checks": ["DFT, for one domain at 0 K, from structures that the learned potential PET-MAD proposed. Each functional has its own relaxations. This quantity wasn't checked against measurements in GaN."], "members": [{"member": "n = 0 (Ga48N48)", "r²SCAN+rVV10": 1.96, "r²SCAN": 1.82, "PBEsol": 1.96, "LDA": 1.98, "HSE06": 1.92}, {"member": "n = 2 (Ga44Ca2Hf2N48)", "r²SCAN+rVV10": 2.9, "r²SCAN": 2.73, "PBEsol": 2.94, "LDA": 2.95, "HSE06": 2.85}, {"member": "n = 4 (Ga40Ca4Hf4N48)", "r²SCAN+rVV10": 3.76, "r²SCAN": 3.56, "PBEsol": 3.9, "LDA": 3.9, "HSE06": 3.65}, {"member": "n = 6 (Ga36Ca6Hf6N48)", "r²SCAN+rVV10": 5.45, "r²SCAN": 5.11, "PBEsol": 5.62, "LDA": 5.7, "HSE06": 5.23}, {"member": "n = 8 (Ga32Ca8Hf8N48)", "r²SCAN+rVV10": 6.39, "r²SCAN": 5.85, "PBEsol": 6.61, "LDA": 6.8, "HSE06": 5.76}, {"member": "n = 12 (Ga24Ca12Hf12N48)", "r²SCAN+rVV10": 12.56, "r²SCAN": 11.13, "PBEsol": 12.51, "LDA": 13.57, "HSE06": 11.38}], "agreement": {"margin": 0.05, "all methods": {"on_each_member's_sign": {"agree": 6, "disagree": 0}, "on_each_pair's_order": {"agree": 15, "disagree": 0}}, "r²SCAN against r²SCAN+rVV10": {"on_each_member's_sign": {"agree": 6, "disagree": 0}, "on_each_pair's_order": {"agree": 15, "disagree": 0}, "mean_difference": -0.47, "mean_absolute_difference_as_percent_of_the_mean_size": 8.5, "mean_absolute_difference_in_changes_between_members_as_percent_of_their_mean_size": 11.8}, "PBEsol against r²SCAN+rVV10": {"on_each_member's_sign": {"agree": 6, "disagree": 0}, "on_each_pair's_order": {"agree": 15, "disagree": 0}, "mean_difference": 0.0867, "mean_absolute_difference_as_percent_of_the_mean_size": 1.9, "mean_absolute_difference_in_changes_between_members_as_percent_of_their_mean_size": 3.0}, "LDA against r²SCAN+rVV10": {"on_each_member's_sign": {"agree": 6, "disagree": 0}, "on_each_pair's_order": {"agree": 15, "disagree": 0}, "mean_difference": 0.313, "mean_absolute_difference_as_percent_of_the_mean_size": 5.7, "mean_absolute_difference_in_changes_between_members_as_percent_of_their_mean_size": 9.4}, "HSE06 against r²SCAN+rVV10": {"on_each_member's_sign": {"agree": 6, "disagree": 0}, "on_each_pair's_order": {"agree": 15, "disagree": 0}, "mean_difference": -0.372, "mean_absolute_difference_as_percent_of_the_mean_size": 6.8, "mean_absolute_difference_in_changes_between_members_as_percent_of_their_mean_size": 11.6}}}, {"quantity": "the wurtzite phase's thickness coupling kt², in %", "methods_and_checks": ["DFT, for one domain at 0 K, from structures that the learned potential PET-MAD proposed. Each functional has its own relaxations. This quantity wasn't checked against measurements in GaN."], "members": [{"member": "n = 0 (Ga48N48)", "r²SCAN+rVV10": 1.6, "r²SCAN": 1.4, "PBEsol": 1.5, "LDA": 1.7, "HSE06": 1.6}, {"member": "n = 2 (Ga44Ca2Hf2N48)", "r²SCAN+rVV10": 2.8, "r²SCAN": 2.5, "PBEsol": 2.6, "LDA": 2.9, "HSE06": 2.8}, {"member": "n = 4 (Ga40Ca4Hf4N48)", "r²SCAN+rVV10": 3.8, "r²SCAN": 3.3, "PBEsol": 3.6, "LDA": 4.0, "HSE06": 3.6}, {"member": "n = 6 (Ga36Ca6Hf6N48)", "r²SCAN+rVV10": 6.3, "r²SCAN": 5.5, "PBEsol": 5.9, "LDA": 6.6, "HSE06": 5.9}, {"member": "n = 8 (Ga32Ca8Hf8N48)", "r²SCAN+rVV10": 7.1, "r²SCAN": 5.9, "PBEsol": 6.8, "LDA": 7.8, "HSE06": 5.8}, {"member": "n = 12 (Ga24Ca12Hf12N48)", "r²SCAN+rVV10": 17.0, "r²SCAN": 14.3, "PBEsol": 15.7, "LDA": 18.4, "HSE06": 15.1}], "agreement": {"margin": 0.15, "all methods": {"on_each_member's_sign": {"agree": 6, "disagree": 0}, "on_each_pair's_order": {"agree": 14, "disagree": 0, "too_close_to_tell": 1}}, "r²SCAN against r²SCAN+rVV10": {"on_each_member's_sign": {"agree": 6, "disagree": 0}, "on_each_pair's_order": {"agree": 15, "disagree": 0}, "mean_difference": -0.95, "mean_absolute_difference_as_percent_of_the_mean_size": 14.8, "mean_absolute_difference_in_changes_between_members_as_percent_of_their_mean_size": 16.8}, "PBEsol against r²SCAN+rVV10": {"on_each_member's_sign": {"agree": 6, "disagree": 0}, "on_each_pair's_order": {"agree": 15, "disagree": 0}, "mean_difference": -0.417, "mean_absolute_difference_as_percent_of_the_mean_size": 6.5, "mean_absolute_difference_in_changes_between_members_as_percent_of_their_mean_size": 7.3}, "LDA against r²SCAN+rVV10": {"on_each_member's_sign": {"agree": 6, "disagree": 0}, "on_each_pair's_order": {"agree": 15, "disagree": 0}, "mean_difference": 0.467, "mean_absolute_difference_as_percent_of_the_mean_size": 7.3, "mean_absolute_difference_in_changes_between_members_as_percent_of_their_mean_size": 9.1}, "HSE06 against r²SCAN+rVV10": {"on_each_member's_sign": {"agree": 6, "disagree": 0}, "on_each_pair's_order": {"agree": 14, "disagree": 0, "too_close_to_tell": 1}, "mean_difference": -0.633, "mean_absolute_difference_as_percent_of_the_mean_size": 9.8, "mean_absolute_difference_in_changes_between_members_as_percent_of_their_mean_size": 14.7}}}, {"quantity": "the wurtzite phase's C33, in GPa", "methods_and_checks": ["DFT, for one domain at 0 K, from structures that the learned potential PET-MAD proposed. Each functional has its own relaxations. Against measurements, the stiffness of stress-free cells in r²SCAN+rVV10 had errors of −2 to +5% (5 values) in GaN."], "members": [{"member": "n = 0 (Ga48N48)", "r²SCAN+rVV10": 404.0, "r²SCAN": 399.0, "PBEsol": 382.0, "LDA": 409.0, "HSE06": 401.0}, {"member": "n = 2 (Ga44Ca2Hf2N48)", "r²SCAN+rVV10": 343.0, "r²SCAN": 340.0, "PBEsol": 324.0, "LDA": 346.0, "HSE06": 342.0}, {"member": "n = 4 (Ga40Ca4Hf4N48)", "r²SCAN+rVV10": 299.0, "r²SCAN": 297.0, "PBEsol": 283.0, "LDA": 301.0, "HSE06": 299.0}, {"member": "n = 6 (Ga36Ca6Hf6N48)", "r²SCAN+rVV10": 251.0, "r²SCAN": 249.0, "PBEsol": 237.0, "LDA": 251.0, "HSE06": 250.0}, {"member": "n = 8 (Ga32Ca8Hf8N48)", "r²SCAN+rVV10": 222.0, "r²SCAN": 221.0, "PBEsol": 210.0, "LDA": 221.0, "HSE06": 222.0}, {"member": "n = 12 (Ga24Ca12Hf12N48)", "r²SCAN+rVV10": 159.0, "r²SCAN": 163.0, "PBEsol": 153.0, "LDA": 155.0, "HSE06": 163.0}], "agreement": {"margin": 1.5, "all methods": {"on_each_member's_sign": {"agree": 6, "disagree": 0}, "on_each_pair's_order": {"agree": 15, "disagree": 0}}, "r²SCAN against r²SCAN+rVV10": {"on_each_member's_sign": {"agree": 6, "disagree": 0}, "on_each_pair's_order": {"agree": 15, "disagree": 0}, "mean_difference": -1.5, "mean_absolute_difference_as_percent_of_the_mean_size": 1.0, "mean_absolute_difference_in_changes_between_members_as_percent_of_their_mean_size": 3.1}, "PBEsol against r²SCAN+rVV10": {"on_each_member's_sign": {"agree": 6, "disagree": 0}, "on_each_pair's_order": {"agree": 15, "disagree": 0}, "mean_difference": -14.8, "mean_absolute_difference_as_percent_of_the_mean_size": 5.3, "mean_absolute_difference_in_changes_between_members_as_percent_of_their_mean_size": 6.3}, "LDA against r²SCAN+rVV10": {"on_each_member's_sign": {"agree": 6, "disagree": 0}, "on_each_pair's_order": {"agree": 15, "disagree": 0}, "mean_difference": 0.833, "mean_absolute_difference_as_percent_of_the_mean_size": 0.9, "mean_absolute_difference_in_changes_between_members_as_percent_of_their_mean_size": 3.6}, "HSE06 against r²SCAN+rVV10": {"on_each_member's_sign": {"agree": 6, "disagree": 0}, "on_each_pair's_order": {"agree": 15, "disagree": 0}, "mean_difference": -0.167, "mean_absolute_difference_as_percent_of_the_mean_size": 0.5, "mean_absolute_difference_in_changes_between_members_as_percent_of_their_mean_size": 2.4}}}]}